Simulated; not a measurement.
{"formula": "Cr2MnGeN", "space_group": "Pmm2", "property": "Bader charges", "method": {"name": "r²SCAN, with Bader's analysis of the density", "program": "our DFT code", "known_error": "In our tests on over 100 crystals, our DFT code's and VASP's mean charges of an element differed by 0.01 e in the median, and by about 0.3 e at most, in perchlorates, where our DFT code's match a calculation with all the electrons."}, "notes": ["A Bader charge is not an oxidation state: in a salt it's usually smaller, and in an alloy it also counts how the atoms share the space.", "Our own script averages the atoms' charges, and gives any maximum of the density on a bond between two like atoms of a non-metal or metalloid to those atoms.", "Electrons between the atoms, as in an electride, count as an atom's unless the density has a maximum there.", "The remaining notes are on the crystal's structure and ground state.", "r²SCAN can give a metal moments that are too large, or that the real one lacks, and can choose the wrong order.", "r²SCAN's large moments on Cr made several metals' volumes over 5% too large in our tests.", "r²SCAN puts the magnetic metals Cr, Fe and Co too low in energy beside many of their compounds, so this crystal's energy above the hull may be too high."], "structure": {"cell": {"a": 3.95, "b": 4.034, "c": 4.008}, "sites": [["Cr", "1a", 0, 0, 0], ["Cr", "1b", 0, 0.5, 0.4523], ["Mn", "1c", 0.5, 0, 0.5453], ["Ge", "1d", 0.5, 0.5, 0.0036], ["N", "1a", 0, 0, 0.5016]], "relaxed_in": "r²SCAN", "starting_structure": "a calculated one from the Alexandria database"}, "values": {"mean_charges_e": {"Cr": 0.92, "Mn": 0.87, "Ge": -1.01, "N": -1.71}, "mean_basin_volumes_Å3": {"Cr": 11.0, "Mn": 11.0, "Ge": 21.0, "N": 9.9}}, "ground_state": {"method": "r²SCAN", "program": "our DFT code", "energy_above_hull_meV_per_atom": 79, "magnetic_order": "antiferromagnetic"}, "notes_on_the_results": {"notes": ["The remaining notes are on the crystal's structure and ground state.", "The crystal's relaxation began in space group P4/mmm with 5 atoms in the primitive cell, and didn't keep that symmetry."]}, "run_times": {"this_property": ["Our DFT code, r²SCAN single point with Bader charges (10 atoms, 700 k-points, spin-polarised): 32 s on 16 vCPUs (AMD EPYC)."]}}